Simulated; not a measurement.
{"formula": "SrSn2F11", "space_group": "Cmmm", "property": "phonon spectrum", "method": {"name": "harmonic phonons by finite displacements in r²SCAN", "program": "Our DFT code for the forces and phonopy 4.13 for the interpolation, with our own scripts for the force constants and sums", "known_error": "In our tests of r²SCAN, 11 of 136 crystals with a measured structure had an imaginary mode, and in 7 crystals whose lowest mode was at 20i to 73i cm⁻¹, VASP's lay within 9 cm⁻¹ of it."}, "notes": ["The force constants are from frozen waves at 6 distinct wavevectors, on a superlattice that is at least 11 Å across.", "The LO–TO splitting is from Born charges and ε∞ found by perturbation theory in our DFT code with PBEsol, on the crystal as relaxed in PBEsol, so the longitudinal modes and the highest frequency are less sure than the rest.", "The optical frequencies at Γ are without the shift of the longitudinal modes.", "The zone's boundary is listed only where a wave doubles the cell.", "The dispersion's lines are in the reciprocal axes of the conventional cell, and run from Γ up to the wave that doubles the primitive cell. A point with * is interpolated, which is least sure for the lowest branches, and can make a real mode imaginary. At ζ = 0 the longitudinal modes have their shift for that direction.", "A negative frequency is an imaginary one.", "Wavevectors q are in the reciprocal axes of the conventional cell. After ≡ comes the shortest equivalent one.", "The values leave out spin–orbit coupling.", "The remaining notes are on the crystal's structure and ground state.", "Where the moments lie on non-metals, the gap in r²SCAN can be far narrower than a hybrid functional's.", "r²SCAN can choose the wrong magnetic order, or give one to a crystal that really has none."], "caution": "Some of these results are doubtful; see the notes after them.", "structure": {"cell": {"a": 7.819, "b": 11.157, "c": 5.564}, "sites": [["Sr", "2a", 0, 0, 0], ["Sn", "4f", 0.25, 0.25, 0.5], ["F", "2c", 0.5, 0, 0.5], ["F", "4j", 0, 0.3065, 0.5], ["F", "16r", 0.1865, 0.1342, 0.2555]], "relaxed_in": "r²SCAN", "starting_structure": "a calculated one from the Alexandria database"}, "values": {"has_imaginary_modes": true, "most_imaginary_frequency_cm-1": -39, "most_imaginary_at": "q = (1, 0, 0) ≡ (0, 1, 0)", "highest_frequency_cm-1": 660, "optical_frequencies_at_gamma_cm-1": [7, 41, 53, 60, 66, 84, 99, 105, 108, 121, 140, 144, 144, 146, 159, 177, 178, 182, 200, 210, 222, 229, 235, 237, 243, 266, 299, 330, 340, 475, 489, 494, 508, 579, 594, 604, 607, 610, 614], "highest_longitudinal_frequency_at_gamma_cm-1": 647, "frequencies_at_zone_boundary_cm-1": {"q = (1, 0, 0) ≡ (0, 1, 0)": [-39, 33, 35, 50, 66, 73, 89, 91, 93, 103, 106, 121, 122, 129, 136, 142, 156, 168, 177, 179, 181, 195, 206, 209, 225, 234, 243, 253, 261, 292, 332, 379, 477, 488, 498, 504, 588, 590, 598, 600, 616, 660], "q = (1/2, 1/2, 0)": [24, 31, 44, 48, 54, 59, 65, 90, 99, 100, 105, 121, 122, 124, 135, 135, 153, 159, 178, 202, 203, 205, 222, 226, 227, 228, 251, 253, 260, 268, 337, 354, 487, 492, 497, 505, 587, 589, 606, 613, 616, 641], "q = (1, 0, 1/2) ≡ (0, 1, 1/2)": [25, 38, 58, 66, 69, 80, 82, 94, 97, 102, 122, 123, 130, 143, 144, 144, 152, 153, 162, 170, 184, 193, 197, 232, 235, 240, 240, 243, 267, 283, 328, 372, 476, 501, 504, 565, 583, 594, 603, 603, 604, 613], "q = (0, 0, 1/2)": [34, 41, 48, 73, 87, 90, 93, 95, 97, 106, 118, 121, 128, 140, 140, 147, 155, 166, 166, 177, 191, 206, 207, 218, 222, 225, 234, 252, 265, 294, 329, 338, 464, 505, 508, 512, 592, 595, 595, 601, 609, 656], "q = (1/2, 1/2, 1/2)": [37, 55, 57, 80, 82, 86, 94, 101, 102, 108, 113, 117, 130, 135, 140, 142, 149, 154, 156, 197, 210, 214, 214, 214, 228, 243, 244, 248, 249, 261, 331, 349, 487, 489, 509, 525, 594, 594, 604, 608, 610, 630]}, "dispersion_cm-1": {"(ζ, 0, 0)": {"ζ = 0": [0, 0, 0, 7, 41, 53, 60, 68, 84, 101, 105, 108, 121, 140, 144, 144, 146, 159, 178, 182, 200, 210, 222, 228, 229, 237, 243, 266, 270, 299, 330, 340, 475, 489, 494, 546, 579, 594, 604, 610, 614, 630], "ζ = 1/2*": [-27, 34, 46, 48, 54, 66, 76, 92, 94, 97, 99, 113, 124, 125, 142, 144, 148, 155, 184, 198, 200, 207, 215, 223, 230, 235, 244, 254, 261, 281, 330, 353, 483, 491, 496, 518, 583, 592, 600, 612, 618, 643], "ζ = 1": [-39, 33, 35, 50, 66, 73, 89, 91, 93, 103, 106, 121, 122, 129, 136, 142, 156, 168, 177, 179, 181, 195, 206, 209, 225, 234, 243, 253, 261, 292, 332, 379, 477, 488, 498, 504, 588, 590, 598, 600, 616, 660]}, "(0, ζ, 0)": {"ζ = 0": [0, 0, 0, 7, 41, 53, 60, 66, 84, 99, 108, 108, 121, 140, 144, 144, 146, 177, 178, 182, 187, 200, 214, 224, 229, 235, 237, 243, 266, 302, 340, 372, 475, 489, 494, 508, 579, 594, 607, 610, 614, 644], "ζ = 1/2*": [21, 30, 32, 37, 53, 64, 66, 72, 86, 96, 114, 122, 126, 128, 136, 141, 159, 161, 176, 181, 182, 203, 211, 223, 230, 233, 233, 249, 265, 292, 339, 375, 481, 485, 493, 506, 585, 591, 603, 604, 615, 652], "ζ = 1": [-39, 33, 35, 50, 66, 73, 89, 91, 93, 103, 106, 121, 122, 129, 136, 142, 156, 168, 177, 179, 181, 195, 206, 209, 225, 234, 243, 253, 261, 292, 332, 379, 477, 488, 498, 504, 588, 590, 598, 600, 616, 660]}, "(0, 0, ζ)": {"ζ = 0": [0, 0, 0, 7, 42, 53, 60, 66, 84, 99, 105, 108, 132, 140, 144, 146, 159, 170, 177, 178, 189, 200, 210, 222, 229, 235, 243, 249, 266, 299, 330, 340, 475, 489, 494, 508, 579, 604, 607, 610, 614, 647], "ζ = 1/4*": [27, 34, 41, 54, 62, 69, 82, 84, 87, 99, 113, 113, 129, 136, 143, 153, 154, 166, 174, 180, 188, 207, 208, 215, 227, 232, 238, 250, 266, 297, 329, 339, 469, 497, 502, 508, 587, 598, 601, 605, 612, 652], "ζ = 1/2": [34, 41, 48, 73, 87, 90, 93, 95, 97, 106, 118, 121, 128, 140, 140, 147, 155, 166, 166, 177, 191, 206, 207, 218, 222, 225, 234, 252, 265, 294, 329, 338, 464, 505, 508, 512, 592, 595, 595, 601, 609, 656]}}, "density_of_states": {"bin_width_cm-1": 40, "percent_of_modes": [4, 10, 14, 14, 7, 14, 7, 1, 4, 1, 0, 1, 8, 1, 6, 8, 1], "percent_imaginary": 0.2}, "mean_frequency_cm-1": null, "zero_point_energy_meV_per_atom": null, "vibrational_entropy_J_per_K_mol_atoms": null, "isochoric_heat_capacity_J_per_K_mol_atoms": null}, "ground_state": {"method": "r²SCAN", "program": "our DFT code", "energy_above_hull_meV_per_atom": 41, "magnetic_order": "ferromagnetic", "kind_of_order_is_decided_in_this_method": false}, "notes_on_the_results": {"notes": ["There are imaginary modes at 1 of the 6 wavevectors that were calculated. The lowest calculated mode is 39i cm⁻¹ at the zone-boundary point q = (1, 0, 0) ≡ (0, 1, 0). It has 100% of its kinetic energy on F. F moves furthest. So the crystal would distort at 0 K, unless zero-point motion prevents it. Heat can make such a structure stable, which harmonic phonons can't show.", "The sums over the modes don't count as values, since they need every mode to be real. With every imaginary mode, which is 0.3% of all, taken as a real one of the same size, the sums over the zone give a mean frequency of 257 cm⁻¹, a zero-point energy of 47.7 meV per atom, and at 298 K an entropy of 29.1 and a heat capacity of 21.2 J/(K·mol of atoms). The lowest gap in the spectrum runs from 302 to 327 cm⁻¹.", "The forces are those of its calculated ferromagnetic order at 0 K.", "The remaining notes are on the crystal's structure and ground state.", "The crystal's relaxation moved far from the starting structure.", "The crystal's relaxation began in space group Ibam with 28 atoms in the primitive cell, and ended within 0.03 Å of the higher symmetry of space group Cmmm.", "The magnetic order is undecided, since the lowest states are too close to rank with confidence."]}, "run_times": {"this_property": ["Our DFT code, r²SCAN single point (14 atoms, 128 k-points, spin-polarised): 26 s on 4 vCPUs (AMD EPYC).", "Our DFT code, r²SCAN single point, 62 runs (spin-polarised): from 16 s (14 atoms, 128 k-points) to 2.6 min (28 atoms, 64 k-points) on 16 vCPUs, summing to 49 min.", "Our DFT code, PBEsol single point, 2 runs (spin-polarised): 12 s (14 atoms, 180 k-points) and 15 s (28 atoms, 3×3×3 k-mesh) on 4 vCPUs.", "Our DFT code, PBEsol relaxation, 2 runs (28 atoms, spin-polarised): 17 s (3×3×3 k-mesh, 7 steps) and 19 s (96 k-points, 2 steps) on 16 vCPUs.", "Our DFT code, PBEsol single point with band energies, 2 runs (14 atoms, 180 k-points, spin-polarised): 10 s (bands at 60 k-points) and 12 s (bands at 26 k-points) on 16 vCPUs (AMD EPYC).", "Our DFT code, PBEsol DFPT permittivity and Born charges with their ground state (14 atoms, 90 k-points, further k-points of its own for the field's response, spin-polarised): 40 s on 16 vCPUs (AMD EPYC).", "phonopy, phonon spectrum and thermal properties from given force constants (14 atoms): 6 s on 4 vCPUs (Intel Xeon).", "phonopy, phonon density of states from given force constants (14 atoms): 3 s on 4 vCPUs (Intel Xeon).", "phonopy, phonon dispersion from given force constants (14 atoms): 2 s on 4 vCPUs (Intel Xeon).", "Together these used 14 vCPU-hours."]}}